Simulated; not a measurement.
{"formula": "Zr2Bi", "space_group": "C2/m", "property": "optical response and colour of a metal", "method": {"name": "r²SCAN", "program": "dft", "known_error": "In our tests on 21 metals, its reflectance near 633 nm missed the measured one by 4 percentage points in the median, but by 19 to 28 in copper, TiN and AuAl₂, and in an earlier test by 38 in VN."}, "notes": ["The spectrum is that of independent particles, without local fields or spin–orbit coupling. The free electrons' damping isn't calculated, but taken as 0.1 eV. The transitions between bands are smeared by 0.1 eV, and their lifetimes, which would smooth peaks and dips, are left out.", "A reflectance is a flat surface's at normal incidence, and the colour is that of its mirror reflection in daylight. They and ε are means over polarisations. The film is free-standing and has that mean ε, and the sunlight is AM1.5G. The sphere is far smaller than the wavelength, and a value for a range is a mean over photon energy.", "The lowest plasmon is taken as the first energy at which ε₁ rises through zero with an ε₂ under 2, or under 5 if that zero is sharp. The strongest peak of energy loss can lie far higher. Over 8 eV ε₁ often grazes zero, so the plasmon can be many eV wide, and another zero could have counted. Its energy hasn't been tested against measurement."], "values": {"unscreened_plasma_energy_of_free_electrons_eV": 2.55, "least_unscreened_plasma_energy_over_polarisations_eV": 2.09, "polarisation_of_plasmon_and_onset": "in the direction in which the crystal conducts best", "lowest_plasmon_eV": 16.29, "interband_onset_eV": null, "reflectance_percent": {"450 nm": 53, "550 nm": 51, "633 nm": 52, "650 nm": 53}, "permittivity_at_633_nm": {"ε1": 7.6, "ε2": 24}, "interband_ε2": {"0.5 eV": 30, "0.75 eV": 22, "1 eV": 22, "1.25 eV": 25, "1.5 eV": 27, "2 eV": 23, "3 eV": 18, "5 eV": 11}, "colour_CIELAB": {"L*": 77, "a*": 1, "b*": -1, "C*": 1}, "sunlight_absorbed_by_an_opaque_piece_percent": 47, "daylight_through_a_10_nm_film_percent": 20, "width_of_hyperbolic_range_eV": 0.0, "absorption_of_a_small_sphere_in_water_um2_per_um3": {"400 to 700 nm": 11, "700 to 1350 nm": 3.7}, "mean_interband_ε2_from_800_to_2500_nm": 24}, "structure": {"cell": {"a": 11.096, "b": 3.877, "c": 7.504, "beta": 114.86}, "sites": [["Zr", "4i", 0.0227, 0, 0.2858], ["Zr", "4i", 0.3486, 0, 0.9501], ["Bi", "4i", 0.3288, 0, 0.3592]], "relaxed_in": "r²SCAN", "starting_structure": "a calculated one from the Alexandria database"}, "ground_state": {"method": "r²SCAN", "program": "dft", "energy_above_hull_meV_per_atom": 49, "magnetic_order": "none"}, "notes_on_the_results": {"notes": ["The free electrons' plasma energy is 2.55 eV (2.8 at 52° from c, 2.7 along b and 2.1 at 27° from a). The plasmon is given for light polarised in the direction in which the crystal conducts best. That polarisation's ε₁ first rises through zero at 0.53 eV, but with an ε₂ of 35 that is too damped to count as a plasmon. The lowest zero that is sharp, or has little loss, is the plasmon at 16.29 eV.", "Up to 8 eV, the mean ε₂ of the transitions between bands has a local peak of 28 at 1.6 eV. For light polarised in the direction in which the crystal conducts best, the ε₂ of the transitions between bands is already over 1 at 0.3 eV, the lowest energy that is looked at, so no onset is given. A clear window, in which it stays under 1 just above the plasmon, is looked for only where the plasmon lies under 5 eV.", "At 633 nm, depending on the polarisation, the reflectance runs from 50 to 55%, a contrast of 6 points by the unrounded values.", "The absorption of a small sphere of it in water has no strong, clear peak between 0.5 and 5 eV, but rises to 50 μm² per μm³ by 5 eV. The sphere's plasmon needs ε₁ near −3.5 and a small ε₂.", "From 2.68 eV to 3.89 eV, ε₁ is negative for one polarisation and positive for another, and that is the widest of several such stretches. But to count as hyperbolic it has to be larger in size than ε₂ in both, and no such range is 0.05 eV wide. Within that stretch it comes nearest at 3.40 eV, where ε is −4.1 + 15i at 17° from a and 3.7 + 14i along b.", "The remaining notes are on the crystal's structure and ground state.", "The crystal lies 49 meV per atom above another structure of this formula, one built by analogy with a form of Zr₂Sb, in space group I4/mmm."]}, "run_times": {"this_property": ["r²SCAN single point with independent-particle optics (6 atoms, 450 k-points, 102 bands, k·p interpolation between the k-points): 2.3 min on 4 vCPUs (Intel Xeon)."]}}